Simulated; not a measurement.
{"formula": "LaInGeS4", "space_group": "P2_1", "property": "Raman spectrum", "method": {"name": "harmonic modes at Γ, from force constants by displacements in r²SCAN+rVV10, and Born charges and Raman tensors by perturbation theory in r²SCAN, with Placzek's formula for a powder's areas at 532 nm and 300 K, off resonance", "program": "The DFT code, with our own scripts for the modes, their symmetries and their areas", "known_error": "In our tests on 40 insulators, half of 110 measured Raman lines were met within 1.4%, and nine in ten within 7%; the line of largest area was the one that is measured strongest in 8 of 10 crystals (whose spectra we took from memory), and no efficiency was set against a measured one."}, "notes": ["Strongest means of largest area. Widths aren't calculated, and a narrow line may stand taller.", "Only a few kinds of bond are examined in naming a mode's motion, so it may also stretch others.", "Stability away from Γ wasn't calculated.", "The remaining notes are on the crystal's structure and ground state.", "The gap in r²SCAN+rVV10 is typically 20 to 30% too narrow, by our tests."], "caution": "Some of these results are doubtful; see the notes after them.", "values": {"lines_allowed_by_symmetry": 39, "strongest_line_cm-1": 351, "strongest_line_percent_of_area": 41, "strongest_line_efficiency_1e-9_per_cm_per_sr": 4700, "total_efficiency_1e-9_per_cm_per_sr": 12000, "lines": [{"frequency_cm-1": 40, "symmetry": "A", "area_percent_of_strongest": null, "kinetic_energy_and_motion": "In 85%"}, {"frequency_cm-1": 42, "symmetry": "B", "area_percent_of_strongest": null, "kinetic_energy_and_motion": "In 82%"}, {"frequency_cm-1": 48, "symmetry": "A", "area_percent_of_strongest": null, "kinetic_energy_and_motion": "In 75%"}, {"frequency_cm-1": 55, "symmetry": "B", "area_percent_of_strongest": "<1", "kinetic_energy_and_motion": "In 81%"}, {"frequency_cm-1": 58, "symmetry": "A", "area_percent_of_strongest": 5, "kinetic_energy_and_motion": "In 85%"}, {"frequency_cm-1": 71, "symmetry": "B", "area_percent_of_strongest": 6, "kinetic_energy_and_motion": "In 55%, S 20%, Ge 16%"}, {"frequency_cm-1": 73, "symmetry": "A", "area_percent_of_strongest": 13, "kinetic_energy_and_motion": "La 50%, S 28%"}, {"frequency_cm-1": 78, "symmetry": "A", "area_percent_of_strongest": 5, "kinetic_energy_and_motion": "La 54%, S 21%"}, {"frequency_cm-1": 85, "symmetry": "A", "area_percent_of_strongest": 3, "kinetic_energy_and_motion": "S 51%, La 25%, Ge 19%"}, {"frequency_cm-1": 85, "symmetry": "B", "area_percent_of_strongest": 2, "kinetic_energy_and_motion": "La 45%, Ge 19%, In 19%"}, {"frequency_cm-1": 101, "symmetry": "B", "area_percent_of_strongest": 3, "kinetic_energy_and_motion": "La 40%, S 33%, Ge 19%"}, {"frequency_cm-1": 102, "symmetry": "A", "area_percent_of_strongest": 9, "kinetic_energy_and_motion": "S 44%, Ge 38%; shifts GeS₄ groups"}, {"frequency_cm-1": 119, "symmetry": "B", "area_percent_of_strongest": 2, "kinetic_energy_and_motion": "La 42%, Ge 35%, S 21%"}, {"frequency_cm-1": 120, "symmetry": "A", "area_percent_of_strongest": 6, "kinetic_energy_and_motion": "S 79%, Ge 16%; turns GeS₄ groups"}, {"frequency_cm-1": 132, "symmetry": "B", "area_percent_of_strongest": 1, "kinetic_energy_and_motion": "S 69%, La 21%"}, {"frequency_cm-1": 137, "symmetry": "B", "area_percent_of_strongest": "<1", "kinetic_energy_and_motion": "S 46%, La 35%, Ge 19%"}, {"frequency_cm-1": 139, "symmetry": "A", "area_percent_of_strongest": 4, "kinetic_energy_and_motion": "La 47%, S 37%"}, {"frequency_cm-1": 147, "symmetry": "A", "area_percent_of_strongest": 3, "kinetic_energy_and_motion": "S 64%, Ge 24%"}, {"frequency_cm-1": 149, "symmetry": "B", "area_percent_of_strongest": "<1", "kinetic_energy_and_motion": "S 96%; turns GeS₄ groups"}, {"frequency_cm-1": 168, "symmetry": "A", "area_percent_of_strongest": 3, "kinetic_energy_and_motion": "S 89%; turns GeS₄ groups"}, {"frequency_cm-1": 174, "symmetry": "B", "area_percent_of_strongest": "<1", "kinetic_energy_and_motion": "S 97%; turns GeS₄ groups"}, {"frequency_cm-1": 184, "symmetry": "A", "area_percent_of_strongest": "<1", "kinetic_energy_and_motion": "S 92%; bends GeS₄ groups"}, {"frequency_cm-1": 186, "symmetry": "A", "area_percent_of_strongest": 2, "kinetic_energy_and_motion": "S 86%; bends GeS₄ groups"}, {"frequency_cm-1": 195, "symmetry": "B", "area_percent_of_strongest": 3, "kinetic_energy_and_motion": "S 91%; bends GeS₄ groups"}, {"frequency_cm-1": 199, "symmetry": "B", "area_percent_of_strongest": "<1", "kinetic_energy_and_motion": "S 89%; bends GeS₄ groups"}, {"frequency_cm-1": 224, "symmetry": "B", "area_percent_of_strongest": 2, "kinetic_energy_and_motion": "S 80%; bends GeS₄ groups"}, {"frequency_cm-1": 224, "symmetry": "A", "area_percent_of_strongest": 7, "kinetic_energy_and_motion": "S 95%; bends GeS₄ groups"}, {"frequency_cm-1": 231, "symmetry": "A", "area_percent_of_strongest": 7, "kinetic_energy_and_motion": "S 84%; bends GeS₄ groups"}, {"frequency_cm-1": 233, "symmetry": "B", "area_percent_of_strongest": 2, "kinetic_energy_and_motion": "S 81%; bends GeS₄ groups"}, {"frequency_cm-1": 247, "symmetry": "A", "area_percent_of_strongest": 13, "kinetic_energy_and_motion": "S 91%; bends GeS₄ groups"}, {"frequency_cm-1": 260, "symmetry": "B", "area_percent_of_strongest": "<1", "kinetic_energy_and_motion": "S 94%; bends GeS₄ groups"}, {"frequency_cm-1": 351, "symmetry": "A", "area_percent_of_strongest": 100, "kinetic_energy_and_motion": "S 92%; stretches Ge–S"}, {"frequency_cm-1": 355, "symmetry": "B", "area_percent_of_strongest": 2, "kinetic_energy_and_motion": "S 94%; stretches Ge–S"}, {"frequency_cm-1": 375, "symmetry": "B", "area_percent_of_strongest": 6, "kinetic_energy_and_motion": "S 69%, Ge 31%; stretches Ge–S antisymmetrically"}, {"frequency_cm-1": 376, "symmetry": "A", "area_percent_of_strongest": 15, "kinetic_energy_and_motion": "S 70%, Ge 30%; stretches Ge–S antisymmetrically"}, {"frequency_cm-1": 383, "symmetry": "A", "area_percent_of_strongest": 7, "kinetic_energy_and_motion": "S 69%, Ge 31%; stretches Ge–S antisymmetrically"}, {"frequency_cm-1": 386, "symmetry": "B", "area_percent_of_strongest": 2, "kinetic_energy_and_motion": "S 66%, Ge 33%; stretches Ge–S antisymmetrically"}, {"frequency_cm-1": 400, "symmetry": "A", "area_percent_of_strongest": 8, "kinetic_energy_and_motion": "S 64%, Ge 35%; stretches Ge–S antisymmetrically"}, {"frequency_cm-1": 404, "symmetry": "B", "area_percent_of_strongest": 1, "kinetic_energy_and_motion": "S 67%, Ge 33%; stretches Ge–S antisymmetrically"}], "optical_modes_by_where_symmetry_allows_them": {"Raman and infrared": "20A + 19B"}, "mean_electronic_permittivity": 6.47}, "structure": {"cell": {"a": 6.658, "b": 6.712, "c": 8.517, "beta": 107.42}, "sites": [["La", "2a", 0.2355, 0, 0.0554], ["In", "2a", 0.2801, 0.0933, 0.5676], ["Ge", "2a", 0.2111, 0.5316, 0.8064], ["S", "2a", 0.0244, 0.2744, 0.2364], ["S", "2a", 0.0147, 0.2599, 0.7778], ["S", "2a", 0.4046, 0.5675, 0.0688], ["S", "2a", 0.4103, 0.5181, 0.6423]], "relaxed_in": "r²SCAN+rVV10", "starting_structure": "a calculated one from the Open Quantum Materials Database"}, "ground_state": {"method": "r²SCAN+rVV10", "program": "dft", "energy_above_hull_meV_per_atom": 126, "magnetic_order": "none"}, "notes_on_the_results": {"notes": ["Its lines under 50 cm⁻¹ aren't counted among the strongest, in the shares or in the efficiencies. They lie close to the laser's own line, and their areas go nearly as the inverse square of an unsure frequency. As calculated, and in percent of the strongest line above 50 cm⁻¹, those areas are 73 at 40, 23 at 42 and 7 at 48 cm⁻¹.", "In the vibration at 351 cm⁻¹, with the largest move of an atom taken as 0.1 Å, the first-order changes of length include +0.02 to +0.12 Å for Ge–S (2.20 to 2.23 Å long, and changing most at 2.23) and −0.02 to +0.02 Å for La–S (2.93 to 3.10 Å long, and changing most at 2.95).", "For the three strongest lines above 50 cm⁻¹, the sites with at least 15% of the kinetic energy are: S3 (56%) and S4 (20%) in the A line at 351 cm⁻¹; S1 (35%), Ge (30%) and S4 (21%) in the A line at 376 cm⁻¹; S1 (33%), S2 (31%) and S4 (22%) in the A line at 247 cm⁻¹. An element's sites are numbered in the structure's order.", "With a least direct gap of only 1.88 eV in r²SCAN+rVV10, the Raman strengths are rough, and in our test a gap of 1.2 eV gave ZnO the wrong strongest line. They grow fast as a gap narrows, so any error in the gap shows in them, and a laser of 2.33 eV that is near the real gap, or above it, gives other strengths, by resonance.", "Polar modes are given at their transverse frequencies, with only the Raman area that is scattered within about 15 cm⁻¹ of those. Their longitudinal and oblique waves scatter at other frequencies, up to 417 cm⁻¹, and are left out of the lines, the total and the shares.", "The remaining notes are on the crystal's structure and ground state.", "The crystal's relaxation moved far from the starting structure."]}, "run_times": {"this_property": ["r²SCAN+rVV10 finite-difference Γ-point phonons with their ground state (14 atoms, 48 k-points): 5.3 min on 16 vCPUs (Intel Xeon).", "r²SCAN DFPT permittivity and Born charges with their ground state (14 atoms, 48 k-points, further k-points of its own for the field's response): 34 s on 16 vCPUs (AMD EPYC).", "r²SCAN DFPT Raman tensors and χ⁽²⁾ with their ground state (14 atoms, 48 k-points, 180-point k-mesh for the density and further k-points of its own for the field's response): 8.1 min on 16 vCPUs (Intel Xeon).", "Together these used 3.7 vCPU-hours."]}}